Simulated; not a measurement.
{"formula": "In4Br3F", "space_group": "Pmn2_1", "property": "Bader charges", "method": {"name": "r²SCAN+rVV10, with Bader's analysis of the density", "program": "our DFT code", "known_error": "In our tests on over 100 crystals, our DFT code's and VASP's mean charges of an element differed by 0.01 e in the median, and by about 0.3 e at most, in perchlorates, where our DFT code's match a calculation with all the electrons."}, "notes": ["Sites are numbered by element in the order of the structure's list, and are given only where an element's atoms differ by 0.05 e or more.", "A Bader charge is not an oxidation state: in a salt it's usually smaller, and in an alloy it also counts how the atoms share the space.", "Our own script averages the atoms' charges, and gives any maximum of the density on a bond between two like atoms of a non-metal or metalloid to those atoms.", "The remaining notes are on the crystal's structure and ground state.", "The gap of a halide in r²SCAN+rVV10 is typically 25 to 35% too narrow, by our tests."], "caution": "The crystal's structure or ground state is in some doubt; see the notes after the results.", "structure": {"cell": {"a": 12.144, "b": 6.273, "c": 6.142}, "sites": [["In", "2a", 0, 0.2211, 0], ["In", "2a", 0, 0.6074, 0.3887], ["In", "4b", 0.1562, 0.7727, 0.9303], ["Br", "2a", 0, 0.0631, 0.5161], ["Br", "4b", 0.253, 0.3293, -0.0075], ["F", "2a", 0, 0.5728, 0.7595]], "relaxed_in": "r²SCAN+rVV10", "starting_structure": "a calculated one from the Alexandria database"}, "values": {"mean_charges_e": {"In": 0.72, "Br": -0.68, "F": -0.83}, "charges_of_unlike_sites_e": {"In1": 0.67, "In2": 0.75, "In3": 0.73}, "mean_basin_volumes_Å3": {"In": 27.9, "Br": 36.0, "F": 14.4}}, "ground_state": {"method": "r²SCAN+rVV10", "program": "our DFT code", "energy_above_hull_meV_per_atom": 56, "magnetic_order": "none"}, "notes_on_the_results": {"notes": ["The remaining notes are on the crystal's structure and ground state.", "The crystal's relaxation moved far from the starting structure."]}, "run_times": {"this_property": ["Our DFT code, r²SCAN+rVV10 single point with Bader charges (16 atoms, 90 k-points): 24 s on 16 vCPUs (Intel Xeon)."]}}